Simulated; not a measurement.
{"material": "amorphous SiO₂/largely crystalline HfO₂ with an oxide layer of 75% Lu and 25% Be", "family": "dipole layers between amorphous silica and largely crystalline hafnia", "design": {"dopant": "Lu", "codopant": "Be", "share": 25}, "added_cations_1e14_per_cm2": {"Be": 1.81, "Lu": 5.44}, "method": "Learned potentials made this structure. NEP89 quenched the two films, and PET-MAD relaxed them, and then, with every mass set to 25 u, melted the middle of the stack at 5000 K, held it at 3200 K for 4.5 ps, cooled it to 1400 K in 9 ps and then to 100 K, and relaxed it. r²SCAN at 500 eV (PAW, Γ point, dipole correction) then relaxed it for up to 12 steps, towards 0.12 eV/Å. Atoms tagged 0 stayed where the potentials put them, and those tagged 2 moved as one body. The undoped stacks' and crystalline oxides' values were calculated beforehand in the DFT code, with the same PAW files. A threshold shift is the vacuum step of a blank, which is the same stack with a layer of HfO₂, less this stack's.", "check_against_measurements": "This method missed its check: for six elements, differences between mean shifts were 0.32 V off, where 0.25 was allowed and predicting no change gives 0.44. That supports a large change's direction, and not its size. The other quantities are unchecked. No measured shift was compared for Be. No measured shift was compared for Lu.", "limits": "There is no silicon channel, gate metal or fixed charge, and the layer was put at the interface by hand. The potentials have no explicit long-range electrostatics. PET-MAD's energies favour large dipoles more than r²SCAN's do, so it probably exaggerates differences between layers. The slab's free faces can set its gap. The melt's height is fixed by an assumed volume for each oxide, which the added thickness mostly repeats.", "note": "This is one small glass. Its step scatters from glass to glass by 0.6 to 1.2 V, depending on the layer, so only the mean of many is a prediction. A state's shares are as the DFT code divides it among the atoms, and another division would give other shares.", "zero_of_the_shifts": "The blank only adds HfO₂ to HfO₂, which should shift nothing, yet its vacuum step lies 0.26 ± 0.05 V from that of the stack with no layer, for an unknown cause. So the zero of these shifts is unsure by about that much, and those from the blank were mostly more negative than the measured ones. This layer's mean shift is negative from the blank and positive from the stack with no layer, so the calculation doesn't show which way it moves a threshold.", "threshold_shift_of_all_cells_V": {"mean": -0.246, "standard_error": 0.077, "cells": 128, "mean_from_the_stack_with_no_layer": 0.019}, "r2SCAN": {"vacuum_step_hafnia_less_silica_eV": -1.92, "slab_gap_eV": 3.266, "highest_filled_state_shares": {"O": 0.91, "Si": 0.03, "Hf": 0.0, "Be": 0.0, "Lu": 0.06}, "lowest_empty_state_shares": {"O": 0.39, "Si": 0.0, "Hf": 0.6, "Be": 0.0, "Lu": 0.0}, "threshold_shift_V": 0.375, "largest_force_left_eV_per_angstrom": 0.088, "dopants": {"Be": {"effective_coordination_number": 2.98, "oxygen_bond_angstrom": 1.575, "share_of_its_oxygens_on_Si": 0.5, "share_of_its_oxygens_on_Hf": 0.5}, "Lu": {"effective_coordination_number": 5.38, "oxygen_bond_angstrom": 2.218, "share_of_its_oxygens_on_Si": 0.46, "share_of_its_oxygens_on_Hf": 0.71}}, "Si_O_Si_bridges": 41, "oxygens_on_one_Si": 14, "O_O_bonds": 0}, "structure_from_the_learned_potentials": {"cell_angstrom": [10.5, 10.5, 29.0], "elements": "O Si Si Si O O O Si O O O O O O O Si O O Si Si O O Si O O Si O O Si O Si O Si O Si O O O Si O O O O O Si Si O O O Si O O O O Si O O Si O O O O O Si O Si O Si Si Si O O O O O Hf O Hf O O Hf Hf Hf Hf Hf O O O Hf O O O O Hf O Hf O O O O O O O O O O O O O Hf O Hf Hf O Hf Hf O O O O Hf Hf O O O Hf O O Hf O Hf Hf Hf O O O Hf O O O O Hf O O O O O O Be O O Lu O O O Lu Lu O Be Lu O Lu Lu", "tags": "1110101001101010110001001000111010000111111011110110101010000101001110101111211111112121212222212212122212221221222111112111222111222211221221211111111111111111111", "positions_angstrom": [[10.193, 5.365, 12.545], [5.96, 9.037, 10.489], [2.992, 8.564, 11.032], [6.634, 8.382, 7.635], [5.627, 0.044, 10.981], [3.826, 2.789, 8.95], [6.993, 8.494, 11.622], [9.465, 2.589, 8.402], [0.504, 2.255, 7.939], [0.441, 3.24, 11.694], [1.62, 8.274, 10.175], [0.215, 10.23, 7.896], [6.575, 4.262, 13.687], [9.564, 5.928, 6.215], [10.004, 2.711, 14.279], [0.152, 10.073, 6.261], [2.073, 5.455, 13.069], [7.652, 3.541, 11.169], [8.408, 1.641, 5.966], [4.251, 2.934, 7.41], [5.741, 6.997, 7.637], [8.851, 4.905, 15.05], [5.97, 5.375, 7.558], [7.142, 5.053, 6.494], [7.307, 6.11, 10.985], [5.689, 0.572, 6.228], [8.088, 7.968, 7.091], [10.138, 7.206, 8.526], [0.07, 1.818, 11.006], [3.078, 10.12, 11.489], [6.754, 4.66, 10.566], [8.391, 1.663, 7.601], [3.746, 3.34, 10.509], [6.766, 9.087, 9.077], [2.854, 0.858, 6.274], [1.548, 0.157, 5.601], [4.211, 0.313, 5.558], [1.231, 1.056, 10.124], [0.279, 7.262, 10.036], [4.741, 0.625, 13.405], [5.147, 4.325, 11.294], [1.465, 4.862, 15.789], [2.548, 4.232, 10.932], [4.683, 4.481, 7.111], [8.116, 7.307, 11.733], [3.052, 6.648, 13.547], [4.556, 5.961, 13.45], [9.394, 2.134, 9.928], [3.076, 2.492, 6.348], [4.344, 0.555, 11.812], [0.854, 5.826, 10.421], [6.43, 4.784, 8.993], [9.51, 7.72, 10.999], [9.149, 4.119, 8.006], [5.11, 4.496, 13.085], [2.651, 0.53, 7.884], [2.956, 7.782, 12.421], [9.586, 7.378, 6.992], [9.504, 0.503, 5.567], [8.792, 3.213, 5.567], [6.974, 1.133, 5.377], [3.969, 2.044, 11.4], [6.045, 9.573, 6.722], [5.446, 5.694, 17.788], [5.433, 1.809, 7.264], [8.686, 4.574, 6.512], [9.975, 0.845, 12.138], [8.876, 6.516, 14.728], [1.091, 4.877, 11.778], [1.196, 0.878, 8.518], [7.411, 1.602, 14.282], [10.424, 8.464, 6.095], [8.251, 2.304, 19.911], [10.247, 2.767, 18.147], [1.54, 2.539, 19.926], [9.139, 9.029, 15.966], [10.132, 1.175, 21.808], [3.264, 3.878, 19.569], [4.767, 7.77, 20.049], [8.405, 4.865, 19.568], [1.422, 1.546, 18.107], [10.354, 4.238, 19.471], [9.943, 9.016, 19.472], [6.546, 8.686, 19.496], [6.632, 4.954, 23.196], [1.69, 5.095, 19.312], [4.884, 8.906, 23.561], [4.91, 2.593, 20.051], [4.884, 7.538, 22.09], [4.345, 5.329, 16.69], [3.128, 3.704, 21.61], [6.632, 6.422, 21.802], [10.136, 3.704, 21.613], [10.132, 4.953, 23.199], [3.13, 1.175, 21.805], [8.465, 1.226, 18.145], [4.879, 3.657, 23.561], [1.385, 8.903, 23.562], [6.209, 7.135, 18.049], [10.131, 6.423, 21.806], [8.396, 7.622, 19.89], [1.384, 3.656, 23.573], [1.381, 0.846, 23.623], [8.382, 0.849, 23.622], [4.131, 3.375, 13.807], [8.378, 6.101, 23.62], [6.639, 3.702, 21.613], [4.883, 0.847, 23.615], [2.931, 7.4, 15.025], [4.883, 2.288, 22.089], [6.64, 8.951, 21.607], [9.313, 0.836, 13.989], [1.382, 7.538, 22.088], [1.381, 6.099, 23.62], [8.383, 7.54, 22.088], [10.326, 3.604, 16.082], [3.392, 2.671, 17.879], [10.382, 10.434, 15.406], [5.206, 10.033, 18.952], [2.837, 0.147, 18.423], [10.132, 10.2, 23.193], [3.194, 8.827, 19.313], [8.1, 10.065, 19.389], [8.579, 2.501, 16.526], [3.134, 6.424, 21.806], [6.634, 10.203, 23.192], [10.134, 8.952, 21.606], [7.695, 10.253, 16.769], [6.69, 3.554, 19.452], [4.562, 9.761, 16.202], [1.381, 2.29, 22.097], [8.384, 2.292, 22.095], [3.131, 10.199, 23.192], [8.387, 3.658, 23.572], [10.146, 5.264, 17.574], [10.392, 0.212, 18.43], [3.131, 4.952, 23.197], [6.636, 1.174, 21.802], [6.438, 1.997, 17.99], [4.884, 6.1, 23.623], [8.386, 8.906, 23.563], [4.67, 0.887, 17.589], [3.131, 8.951, 21.605], [1.343, 8.212, 19.884], [9.932, 8.041, 17.697], [8.185, 9.552, 14.234], [2.924, 7.982, 17.509], [6.759, 4.693, 17.496], [3.607, 8.444, 16.149], [1.46, 2.287, 16.254], [4.972, 5.045, 19.233], [1.232, 6.75, 16.643], [4.488, 8.278, 10.343], [10.273, 7.317, 15.079], [7.94, 7.21, 15.894], [8.834, 3.952, 12.899], [6.878, 3.259, 15.675], [8.217, 6.864, 13.288], [4.609, 1.938, 14.175], [6.343, 10.347, 14.877], [4.997, 1.935, 15.697], [3.162, 3.708, 15.876], [8.359, 6.342, 17.959]]}, "structure_after_r2SCAN": {"cell_angstrom": [10.5, 10.5, 29.0], "elements": "O Si Si Si O O O Si O O O O O O O Si O O Si Si O O Si O O Si O O Si O Si O Si O Si O O O Si O O O O O Si Si O O O Si O O O O Si O O Si O O O O O Si O Si O Si Si Si O O O O O Hf O Hf O O Hf Hf Hf Hf Hf O O O Hf O O O O Hf O Hf O O O O O O O O O O O O O Hf O Hf Hf O Hf Hf O O O O Hf Hf O O O Hf O O Hf O Hf Hf Hf O O O Hf O O O O Hf O O O O O O Be O O Lu O O O Lu Lu O Be Lu O Lu Lu", "tags": "1110101001101010110001001000111010000111111011110110101010000101001110101111211111112121212222212212122212221221222111112111222111222211221221211111111111111111111", "positions_angstrom": [[10.118, 5.228, 12.524], [5.904, 8.991, 10.447], [2.956, 8.456, 10.98], [6.634, 8.382, 7.635], [5.542, 0.0, 10.904], [3.826, 2.789, 8.95], [6.896, 8.423, 11.61], [9.465, 2.589, 8.402], [0.504, 2.255, 7.939], [0.452, 3.12, 11.722], [1.559, 8.166, 10.188], [0.215, 10.23, 7.896], [6.517, 4.084, 13.62], [9.564, 5.928, 6.215], [9.871, 2.481, 14.184], [0.152, 10.073, 6.261], [2.0, 5.348, 13.031], [7.568, 3.429, 11.093], [8.408, 1.641, 5.966], [4.251, 2.934, 7.41], [5.741, 6.997, 7.637], [8.776, 4.682, 14.966], [5.97, 5.375, 7.558], [7.142, 5.053, 6.494], [7.194, 6.028, 11.0], [5.689, 0.572, 6.228], [8.088, 7.968, 7.091], [10.138, 7.206, 8.526], [0.056, 1.732, 10.989], [2.994, 10.011, 11.434], [6.685, 4.582, 10.55], [8.391, 1.663, 7.601], [3.688, 3.286, 10.498], [6.766, 9.087, 9.077], [2.854, 0.858, 6.274], [1.548, 0.157, 5.601], [4.211, 0.313, 5.558], [1.239, 1.017, 10.119], [0.209, 7.188, 10.046], [4.636, 0.463, 13.321], [5.081, 4.221, 11.269], [1.351, 4.608, 15.684], [2.494, 4.189, 10.896], [4.683, 4.481, 7.111], [8.017, 7.224, 11.715], [3.008, 6.512, 13.48], [4.506, 5.807, 13.429], [9.399, 2.128, 9.925], [3.076, 2.492, 6.348], [4.244, 0.468, 11.732], [0.741, 5.728, 10.404], [6.43, 4.784, 8.993], [9.419, 7.631, 10.995], [9.149, 4.119, 8.006], [5.052, 4.349, 13.045], [2.651, 0.53, 7.884], [2.995, 7.651, 12.358], [9.586, 7.378, 6.992], [9.504, 0.503, 5.567], [8.792, 3.213, 5.567], [6.974, 1.133, 5.377], [3.847, 1.962, 11.368], [6.045, 9.573, 6.722], [5.315, 5.404, 17.675], [5.433, 1.809, 7.264], [8.686, 4.574, 6.512], [9.92, 0.709, 12.05], [8.798, 6.288, 14.642], [1.032, 4.774, 11.744], [1.196, 0.878, 8.518], [7.295, 1.343, 14.171], [10.424, 8.464, 6.095], [8.145, 1.986, 19.779], [10.141, 2.472, 18.018], [1.427, 2.203, 19.787], [9.059, 8.795, 15.847], [10.007, 0.828, 21.657], [3.138, 3.566, 19.432], [4.647, 7.458, 19.907], [8.269, 4.54, 19.432], [1.301, 1.244, 17.952], [10.223, 3.92, 19.348], [9.83, 8.714, 19.331], [6.42, 8.387, 19.346], [6.507, 4.607, 23.045], [1.564, 4.777, 19.223], [4.759, 8.559, 23.41], [4.778, 2.253, 19.896], [4.759, 7.191, 21.939], [4.181, 5.068, 16.603], [3.003, 3.357, 21.459], [6.507, 6.075, 21.651], [10.011, 3.356, 21.462], [10.007, 4.606, 23.048], [3.005, 0.828, 21.654], [8.353, 0.92, 18.011], [4.754, 3.31, 23.41], [1.26, 8.556, 23.411], [6.084, 6.839, 17.915], [10.006, 6.076, 21.655], [8.278, 7.307, 19.74], [1.259, 3.309, 23.422], [1.256, 0.498, 23.472], [8.257, 0.502, 23.471], [4.085, 3.208, 13.739], [8.254, 5.754, 23.469], [6.514, 3.354, 21.462], [4.758, 0.5, 23.464], [2.838, 7.234, 14.948], [4.758, 1.941, 21.938], [6.515, 8.604, 21.456], [9.206, 0.614, 13.879], [1.257, 7.19, 21.936], [1.256, 5.752, 23.469], [8.258, 7.193, 21.937], [10.222, 3.344, 15.986], [3.257, 2.39, 17.74], [10.27, 10.229, 15.312], [5.084, 9.741, 18.84], [2.724, -0.131, 18.307], [10.007, 9.853, 23.042], [3.086, 8.557, 19.202], [7.987, 9.75, 19.247], [8.472, 2.224, 16.414], [3.009, 6.076, 21.655], [6.51, 9.856, 23.041], [10.009, 8.605, 21.455], [7.569, 9.975, 16.643], [6.57, 3.237, 19.31], [4.451, 9.525, 16.102], [1.256, 1.943, 21.946], [8.259, 1.945, 21.944], [3.006, 9.852, 23.041], [8.262, 3.31, 23.42], [10.048, 4.984, 17.486], [10.279, -0.088, 18.3], [3.006, 4.605, 23.046], [6.511, 0.827, 21.651], [6.342, 1.702, 17.875], [4.759, 5.753, 23.472], [8.261, 8.559, 23.412], [4.556, 0.626, 17.494], [3.006, 8.604, 21.454], [1.229, 7.907, 19.749], [9.839, 7.753, 17.57], [8.107, 9.31, 14.125], [2.822, 7.724, 17.41], [6.622, 4.408, 17.361], [3.501, 8.224, 16.065], [1.345, 2.028, 16.118], [4.86, 4.726, 19.117], [1.129, 6.492, 16.545], [4.445, 8.218, 10.263], [10.196, 7.092, 14.979], [7.862, 6.966, 15.814], [8.778, 3.777, 12.809], [6.78, 2.996, 15.553], [8.115, 6.708, 13.242], [4.535, 1.754, 14.103], [6.236, 10.084, 14.747], [4.891, 1.709, 15.612], [3.044, 3.445, 15.757], [8.25, 6.055, 17.839]]}, "run_times": ["melt and quench of 2 cells with the learned potential PET-MAD, 64 runs (163 atoms): 2,660 to 5,688 s each on 4 vCPUs (AMD EPYC, Intel Xeon).", "r²SCAN relaxation, 128 runs (163 atoms): 134 to 571 s each on 16 vCPUs (AMD EPYC, Intel Xeon).", "HSE06 single point, 4 runs (163 atoms): 427 to 854 s each on 16 vCPUs (AMD EPYC, Intel Xeon)."]}